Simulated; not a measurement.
{"formula": "CaAu2GeSe2S2", "space_group": "C2", "property": "infrared spectrum", "method": {"name": "r²SCAN+rVV10, from the harmonic vibrations at Γ and the Born charges, with the response to a field in r²SCAN", "program": "dft", "known_error": "In our tests of r²SCAN on 200 measured infrared and Raman lines of 41 crystals, half of the frequencies were within 1.6% and nine in ten within 7%, soft ones worst, but no intensity was compared with a measurement."}, "notes": ["By symmetry, the optical modes are 9A + 12B, seen in both Raman and infrared spectra.", "Only a few kinds of bond are examined in naming a mode's motion, so it may also stretch others.", "The lines are at their harmonic, transverse frequencies. Stability away from Γ wasn't calculated. Intensities are areas, averaged over directions and for a mole of the formula as it's written. A relative one has the largest as 100. Brackets give the direction of the field that is absorbed. Only the main shares of the kinetic energy are given.", "The values leave out spin–orbit coupling.", "The remaining notes are on the crystal's structure and ground state.", "The gap in r²SCAN+rVV10 is typically 20 to 30% too narrow, by our tests."], "caution": "Some of these results are doubtful; see the notes after them.", "structure": {"cell": {"a": 10.697, "b": 7.042, "c": 6.424, "beta": 125.86}, "sites": [["Ca", "2a", 0, 0, 0], ["Au", "2b", 0, 0.287, 0.5], ["Au", "2b", 0, 0.7168, 0.5], ["Ge", "2a", 0, 0.513, 0], ["Se", "4c", 0.1667, 0.3127, 0.9663], ["S", "4c", 0.1487, 0.7007, 0.3454]], "relaxed_in": "r²SCAN+rVV10", "starting_structure": "a calculated one from the Open Quantum Materials Database"}, "values": {"infrared_active_lines": 21, "strongest_line_cm-1": 254, "its_intensity_km_per_mol": 404, "total_intensity_km_per_mol": 1436, "highest_polar_longitudinal_frequency_cm-1": 374, "lines": [{"frequency_cm-1": 29, "symmetry": "B (⊥ b)", "relative_intensity": 10, "raman_active": true, "kinetic_energy": "Ca 47%, Se 34%"}, {"frequency_cm-1": 38, "symmetry": "B (⊥ b)", "relative_intensity": 7, "raman_active": true, "kinetic_energy": "Ca 44%, Au 25%, S 18%"}, {"frequency_cm-1": 55, "symmetry": "B (⊥ b)", "relative_intensity": 1, "raman_active": true, "kinetic_energy": "Au 72%, Ca 16%"}, {"frequency_cm-1": 66, "symmetry": "A (∥ b)", "relative_intensity": 0, "raman_active": true, "kinetic_energy": "Au 98%"}, {"frequency_cm-1": 70, "symmetry": "B (⊥ b)", "relative_intensity": 0, "raman_active": true, "kinetic_energy": "Au 65%"}, {"frequency_cm-1": 75, "symmetry": "A (∥ b)", "relative_intensity": 0, "raman_active": true, "kinetic_energy": "Au 47%, Se 26%"}, {"frequency_cm-1": 80, "symmetry": "B (⊥ b)", "relative_intensity": 0, "raman_active": true, "kinetic_energy": "Au 46%, Ge 22%, Se 19%"}, {"frequency_cm-1": 135, "symmetry": "B (⊥ b)", "relative_intensity": 0, "raman_active": true, "kinetic_energy": "Ge 48%, Au 18%, S 17%"}, {"frequency_cm-1": 140, "symmetry": "A (∥ b)", "relative_intensity": 0, "raman_active": true, "kinetic_energy": "Se 71%, Ge 20%"}, {"frequency_cm-1": 155, "symmetry": "B (⊥ b)", "relative_intensity": 26, "raman_active": true, "kinetic_energy": "Se 51%, Ca 47%"}, {"frequency_cm-1": 179, "symmetry": "A (∥ b)", "relative_intensity": 9, "raman_active": true, "kinetic_energy": "S 39%, Se 31%, Ca 30%"}, {"frequency_cm-1": 195, "symmetry": "A (∥ b)", "relative_intensity": 0, "raman_active": true, "kinetic_energy": "Se 99%"}, {"frequency_cm-1": 212, "symmetry": "B (⊥ b)", "relative_intensity": 12, "raman_active": true, "kinetic_energy": "S 67%, Ca 26%"}, {"frequency_cm-1": 231, "symmetry": "B (⊥ b)", "relative_intensity": 18, "raman_active": true, "kinetic_energy": "Se 58%, Au 33%"}, {"frequency_cm-1": 238, "symmetry": "A (∥ b)", "relative_intensity": 5, "raman_active": true, "kinetic_energy": "Se 46%, Ge 29%, S 24%"}, {"frequency_cm-1": 254, "symmetry": "A (∥ b)", "relative_intensity": 100, "raman_active": true, "kinetic_energy": "Ca 50%, S 46%"}, {"frequency_cm-1": 270, "symmetry": "B (⊥ b)", "relative_intensity": 42, "raman_active": true, "kinetic_energy": "Ge 57%, Se 41%"}, {"frequency_cm-1": 315, "symmetry": "A (∥ b)", "relative_intensity": 10, "raman_active": true, "kinetic_energy": "S 93%", "motion": "stretches Au–S"}, {"frequency_cm-1": 329, "symmetry": "B (⊥ b)", "relative_intensity": 26, "raman_active": true, "kinetic_energy": "S 80%, Au 17%", "motion": "stretches Au–S"}, {"frequency_cm-1": 359, "symmetry": "B (⊥ b)", "relative_intensity": 72, "raman_active": true, "kinetic_energy": "S 68%, Ge 31%", "motion": "stretches Ge–S"}, {"frequency_cm-1": 360, "symmetry": "A (∥ b)", "relative_intensity": 15, "raman_active": true, "kinetic_energy": "S 76%, Ge 22%", "motion": "stretches Ge–S"}]}, "ground_state": {"method": "r²SCAN+rVV10", "program": "dft", "energy_above_hull_meV_per_atom": 89, "magnetic_order": "none"}, "notes_on_the_results": {"notes": ["The Born charges, as means over directions and each element's atoms, are 2.57 for Ca, 0.33 for Au, 2.59 for Ge, −1.33 for Se and −1.58 for S. A line's dipole needn't follow from the mean Born charges, since their principal values run from 2.04 to 3.33 for Ca, from −0.06 to 0.85 for Au, from 1.75 to 3.42 for Ge, from −1.74 to −0.93 for Se and from −2.04 to −1.17 for S.", "The stiffness against its softest strain is too small, or too uncertain, to tell whether the structure is mechanically stable."]}, "run_times": {"this_property": ["r²SCAN+rVV10 finite-difference Γ-point phonons with their ground state (8 atoms, 5×5×5 k-mesh): 2.4 min on 16 vCPUs (Intel Xeon).", "r²SCAN DFPT permittivity and Born charges with their ground state (8 atoms, 5×5×5 k-mesh, further k-points of its own for the field's response): 44 s on 16 vCPUs (AMD EPYC).", "Together these used 50 vCPU-minutes."]}}